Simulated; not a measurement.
{"film": "amorphous In–Nb oxide (In:Nb = 5:1)", "defect": "one added H", "series": "Added H atoms in amorphous In–Nb oxide (In:Nb = 5:1), from site to site", "method": "Plane-wave PAW DFT in our DFT code, at the one k-point (¼, ¼, ¼) and at the film's own fixed lattice. r²SCAN found the structures, with the middle of a smooth cutoff at 330 eV in the searches and then at 540 eV. HSE06, DD-PBE0 and HISS are single points at those structures, at 510 eV. DD-PBE0 has 1/ε∞ = 0.242 of exact exchange, by the film's calculated ε∞, and HISS is a double range-separated hybrid. An even number of electrons was relaxed without spin, and then tested for a lower magnetic state in r²SCAN, but in the hybrids' single points only at saddles with a narrow gap, and where Nb has about a fifth or more of r²SCAN's highest filled level. \"HSE06, relaxed\" is no single point, but has each structure converged again in HSE06. At each charge DFT relaxed starting structures about the site, and for a full shell that stayed there a learned potential proposed more. The lowest form at the site was taken, which needn't be the lowest in the cell. Where hops were searched, it then settled, step by step, into any lower minimum that it reaches with its electrons kept, either over less than 0.2 eV or, if that minimum is no hop away, by a way no higher than its lowest hop. Values are for the settled form unless they say otherwise. No search was made for single electrons on one or two Nb ions, which r²SCAN may not hold. H was searched throughout one sphere, of radius 3.5 Å about an O, so its forms lie at different places. At +1 it's a hydroxyl. At −1 it was searched as H⁻ on metal, and separately as a hydroxyl beside two electrons that metals trap within 4.2 Å of the H, and a level takes the lower of those in each method unless it says otherwise. That second search mostly began by drawing two metals together as the O between them made way, or by making room for a lone pair on any Sn, Sb or Ge. It had no learned potential, hops or settling, so how fast its form arises is unknown, and charge 0 wasn't started from it. A hop moves an O or H by over 1.5 Å to another site, or changes what an H is bonded to. It keeps any trapped electrons at every minimum and saddle on its way, and in r²SCAN has a barrier back of at least 0.15 eV. Its barrier is r²SCAN's highest saddle over the start, with no zero-point energy or correction for images. Where it has several, those within 0.1 eV of that one were tested too, and some lower ones, as where its prefactor is large. Its rate adds the waiting time over any of them that lengthens the wait by a quarter or more in some method. An untested one may still be the slowest. A rate is along that one way, and counts no time in any minimum but the start. A hop's end may fall further. A single hop may be undone, so these aren't the activation energies of diffusion. Climbing-image nudged elastic bands (NEBs) ran towards the likeliest neighbouring minima. A saddle was sought at each hump, and any that converged was relaxed down both sides, until saddles, or NEBs with no hump, joined the two ends, or a few rounds had run. The lowest hops found are given, with each sort of end in turn. Rates are from harmonic transition-state theory with quantum modes and no thermal expansion, times Skodje and Truhlar's tunnelling factor for a parabolic barrier. A prefactor is one saddle's rate divided by exp(−barrier/kT), so it includes the zero-point energy, which the barrier leaves out. Every method's rate has r²SCAN's prefactor, in which any other mode within 15 cm⁻¹ of zero counts as 15. The modes are the whole cell's, at the lower cutoff. Structures and charges are r²SCAN's. A metal counts as bonded to O and to H within 2.65 and 2.45 Å for In and 2.65 and 2.35 Å for Nb. A bond to O is broken or made if it passes that by 0.15 Å on both sides. Coordinates are in Å from the O, the vacant site, the H or the middle of two H.", "film's_making": "The film is modelled by 6 cubic and periodic cells of 160 atoms, with no surface and no hydrogen of their own. They're fully oxidised (In at +3, Nb at +5), so no cation dopes them, and they have no carriers. A learned potential cooled each from a melt, at 30 K/ps from 1,900 to 700 K, at no pressure. Its cations began mixed at random, and cells so small can't show whether they would separate. r²SCAN relaxed the cells to zero pressure, though a cube keeps a shear stress, mostly of 1 to 2 GPa, and aged them: it put a vacancy (neutral, and +2) or a proton at each O, or a hydride beside each metal atom, relaxed, undid that and relaxed again, and kept forms that were over 0.04 eV lower with no O–O or metal–metal bond. A wider search can still find lower ones. A sputtered or ALD film isn't made so, and its structure may differ.", "known_errors": "A random sample of defects was repeated, across some tens of amorphous oxides of In or Sn with various other cations. At the same structures, 55 r²SCAN barriers differed in VASP by 0.04 eV (root mean square; 5% of their mean). Against the RPA at the same structures, 227 barriers differed by 14% of their mean in r²SCAN, 8% in HSE06, 7% in DD-PBE0 and 18% in HISS (root mean squares). On average r²SCAN's were 7% lower, and HISS's 7% higher. The following tests are of the same methods in amorphous In–Ga–Zn oxides, and not in this film. At 34 sites r²SCAN's search was repeated with twice the effort and another seed. Of their 50 lowest barriers, 37 stayed within 0.05 eV. The rest moved by a median of 24%, and three several-fold, mostly as the defect began in another form. At the full cutoff and with opposite finite differences, 12 hops' r²SCAN prefactors moved by 0.08 of a decade (root mean square; 20%), but the harmonic approximation itself wasn't tested. Converged again in cells eight times as large, in r²SCAN at the lower cutoff, 61 barriers moved by 0.10 eV (root mean square; 12% of their mean), and most where the defect rearranges the film widely. Nine more had saddles whose filled level lay over r²SCAN's conduction edge or within 0.3 eV of it, and at least four of those ionised. Even with their electrons kept at the defect, the nine fell by 25% on average (17% in HSE06 at those structures), and two by over 75%. ", "lab_check": "Nothing that this method gives for defects in this film has been checked against measurements. Against six measured amorphous oxides with Sn or Mg, HSE06's gaps were on average 31% too narrow, and HISS's and DD-PBE0's 12 and 15% off (root mean squares). What follows is of the same method in oxides of In, Ga and Zn alone. We found no measurement of single hops in a film, or of H⁻'s, so only H⁺'s long-range diffusion was tested. For H⁺ in crystalline In₂O₃, HSE06's diffusivity at 450 °C was 6 times the measured one, within our bar of 30 times, but its activation energy was 44% (0.21 eV) too high, which misses our bar of 25%. In amorphous InGaZnO₄, HSE06's diffusivity (a geometric mean of eight cells) was off from four measured ones by a factor of 12 (from the logarithms' root mean square), within the bar of 30, being about 12 times too low at 100 °C and 19 times too high at 400. Its activation energy was 54% (0.44 eV) over the slope through those four, which misses the bar of 25%, and the other methods' were 46 to 68% over. The search was widened after the first comparison, in which HSE06 had a factor of 14 and 61%. The four are from one study, by way of a later paper's figure, of films rich in H whose ratio we took to be 1:1:1, and don't lie on one line: deuterium's slope up to 200 °C is 0.89 eV, and H's from 300 °C is 1.29. In crystalline ZnO, where we set no bar as measured slopes disagree, HSE06's diffusivity at 300 °C was about 85 times two measured ones, which traps may lower. Models of films' anneals and transistors' drift that were built on like calculations have missed their tests against measurements.", "cell": {"atoms": "In50 Nb10 O100", "side_Å": 12.96, "film's_density_g/cm³": 6.45}, "site": "cell 6, site 133, an O that was chosen at random, apart from its cell's others", "charges": [{"charge": "+1", "start": {"hydrogen_is": "a hydroxyl", "hydrogen": [{"nearest_O_Å": 0.978, "next_O_Å": 1.84, "between_those_O_Å": 2.8, "nearest_O's_metals": "In at 2.20 Å (5 O), Nb at 2.20 Å (6 O)", "Bader_charge_e": 0.6}]}, "search": "15 relaxations at neighbouring places, 33 NEBs and 37 saddles, after pooling with another search in this cell", "hops": [{"hop": "the proton moves to another O", "saddles_on_the_way": 1, "H_moves_Å": [2.22], "film's_change": {"furthest_move": "O by 0.23 Å"}, "saddle": {"its_unstable_mode_moves_most": "H", "hydrogen": [{"nearest_O_Å": 1.116, "next_O_Å": 1.4, "between_those_O_Å": 2.51, "nearest_O's_metals": "Nb at 2.00 Å (5 O), In at 2.16 Å (6 O)", "Bader_charge_e": 0.63}], "atoms_within_3.5_Å_of_the_moving_H_xyz": "H 0.00 0.00 0.00; O 0.14 1.11 0.06; O -0.32 -1.34 -0.26; Nb -1.24 1.79 1.34; In 0.54 1.54 -2.02; O -2.36 0.40 1.14; O -0.84 0.09 -2.80; Nb -1.29 -1.75 -1.95; O -0.45 1.06 2.91; O 2.36 0.35 -2.08; In -0.45 -3.36 0.69; In 2.30 -1.70 -1.95", "imaginary_wavenumber_cm⁻¹": 434}, "end": {"hydrogen_is": "a hydroxyl", "hydrogen": [{"nearest_O_Å": 0.974, "next_O_Å": 2.55, "between_those_O_Å": 3.23, "nearest_O's_metals": "Nb at 2.17 Å (6 O), In at 2.24 Å (6 O), Nb at 2.42 Å (6 O)", "Bader_charge_e": 0.6}]}, "end_over_the_start_eV": {"r²SCAN": 1.01, "HSE06": 1.0, "DD-PBE0": 1.0, "HISS": 1.03, "HSE06, relaxed": 0.97}, "barrier_eV": {"r²SCAN": 1.16, "HSE06": 1.13, "DD-PBE0": 1.13, "HISS": 1.2, "HSE06, relaxed": 1.08}, "barrier's_range_across_methods": {"eV": 0.12, "percent_of_their_mean": 11}, "zero-point_change_eV": -0.08, "rates": {"100 °C": {"prefactor_THz": 90.0, "log10_of_the_rate_per_second": {"r²SCAN": -1.8, "HSE06": -1.3, "DD-PBE0": -1.4, "HISS": -2.3, "HSE06, relaxed": -0.6}, "range_in_decades": 1.6, "H's_rate_over_D's": 2.8}, "250 °C": {"prefactor_THz": 41.0, "log10_of_the_rate_per_second": {"r²SCAN": 2.4, "HSE06": 2.8, "DD-PBE0": 2.7, "HISS": 2.0, "HSE06, relaxed": 3.2}, "range_in_decades": 1.2, "H's_rate_over_D's": 2.1}, "400 °C": {"prefactor_THz": 26.0, "log10_of_the_rate_per_second": {"r²SCAN": 4.7, "HSE06": 5.0, "DD-PBE0": 4.9, "HISS": 4.4, "HSE06, relaxed": 5.3}, "range_in_decades": 0.9, "H's_rate_over_D's": 1.8}}}, {"hop": "the proton moves to another O", "saddles_on_the_way": 2, "at_the_highest": "a rearrangement on the way", "H_moves_Å": [4.32], "film's_change": {"furthest_move": "O by 2.34 Å", "move_over_0.5_Å": "12 O, 1 Nb and 1 In", "bonds_broken": "6 In–O and 4 Nb–O", "bonds_made": "9 In–O and 1 Nb–O"}, "saddle": {"its_unstable_mode_moves_most": "O", "hydrogen": [{"nearest_O_Å": 0.964, "next_O_Å": 2.35, "between_those_O_Å": 2.96, "nearest_O's_metals": "In at 2.20 Å (5 O), Nb at 2.26 Å (6 O)", "Bader_charge_e": 0.56}], "moving_O's_metals": "Nb at 1.84 Å (4 O), Nb at 2.07 Å (6 O)", "atoms_within_3.5_Å_of_the_moving_O_xyz": "O 0.00 0.00 0.00; Nb 0.91 -1.55 0.39; Nb -1.15 1.36 1.06; O -0.39 0.76 2.58; O -1.67 1.91 -1.02; O 0.72 -0.10 -2.66; Nb -0.47 1.32 -2.40; O -2.64 0.17 0.89; O 2.57 -1.34 -0.53; O 0.25 2.88 0.64; O -0.28 -2.95 0.33; O -1.88 -0.41 -2.40; O 1.39 -1.70 2.17; O 2.57 0.89 1.67; O 2.78 1.35 -0.99; In -3.03 -1.23 -0.89", "imaginary_wavenumber_cm⁻¹": 62}, "end": {"hydrogen_is": "a hydroxyl", "hydrogen": [{"nearest_O_Å": 0.978, "next_O_Å": 2.18, "between_those_O_Å": 3.07, "nearest_O's_metals": "In at 2.14 Å (5 O), In at 2.31 Å (5 O), In at 2.40 Å (6 O)", "Bader_charge_e": 0.59}]}, "end_over_the_start_eV": {"r²SCAN": 0.31, "HSE06": 0.21, "DD-PBE0": 0.22, "HISS": 0.34, "HSE06, relaxed": 0.19}, "barrier_eV": {"r²SCAN": 1.31, "HSE06": 1.33, "DD-PBE0": 1.33, "HISS": 1.6, "HSE06, relaxed": 1.3}, "barrier's_range_across_methods": {"eV": 0.31, "percent_of_their_mean": 22}, "zero-point_change_eV": -0.04, "other_saddles_that_slow_it": [{"over_r²SCAN's_highest_eV": {"r²SCAN": -0.06, "HSE06": -0.17, "DD-PBE0": -0.15, "HISS": -0.23}, "imaginary_wavenumber_cm⁻¹": 682, "zero-point_change_eV": -0.07, "prefactor_THz": {"100 °C": 93.0, "250 °C": 43.0, "400 °C": 28.0}}], "rates": {"100 °C": {"prefactor_THz": 260.0, "log10_of_the_rate_per_second": {"r²SCAN": -3.4, "HSE06": -3.6, "DD-PBE0": -3.6, "HISS": -7.3, "HSE06, relaxed": -3.1}, "range_in_decades": 4.1, "H's_rate_over_D's": 1.7}, "250 °C": {"prefactor_THz": 280.0, "log10_of_the_rate_per_second": {"r²SCAN": 1.4, "HSE06": 1.5, "DD-PBE0": 1.5, "HISS": -1.0, "HSE06, relaxed": 1.9}, "range_in_decades": 2.9, "H's_rate_over_D's": 1.9}, "400 °C": {"prefactor_THz": 290.0, "log10_of_the_rate_per_second": {"r²SCAN": 4.0, "HSE06": 4.3, "DD-PBE0": 4.2, "HISS": 2.4, "HSE06, relaxed": 4.6}, "range_in_decades": 2.2, "H's_rate_over_D's": 1.8}}, "notes": ["Its rates, and H's over D's (in r²SCAN), count the other saddle given too, while the barrier and the prefactor beside them are those of r²SCAN's highest alone. A height over it is from single points at both saddles, as the search left them, with spin tested only at a narrow gap. Relaxed HSE06 takes HSE06's."]}, {"hop": "the proton moves to another O", "saddles_on_the_way": 2, "H_moves_Å": [2.65], "film's_change": {"furthest_move": "O by 2.31 Å", "move_over_0.5_Å": "14 O, 1 Nb and 2 In", "bonds_broken": "7 In–O and 4 Nb–O", "bonds_made": "10 In–O and 1 Nb–O"}, "saddle": {"its_unstable_mode_moves_most": "H", "hydrogen": [{"nearest_O_Å": 1.157, "next_O_Å": 1.28, "between_those_O_Å": 2.37, "nearest_O's_metals": "Nb at 2.11 Å (5 O), Nb at 2.13 Å (6 O)", "Bader_charge_e": 0.6}], "atoms_within_3.5_Å_of_the_moving_H_xyz": "H 0.00 0.00 0.00; O -0.65 0.69 0.67; O 0.21 -0.74 -1.02; Nb -1.93 0.09 -0.92; In 2.14 0.18 -0.87; O 2.32 -1.40 0.64; O -2.44 -1.32 0.24; O -1.24 1.84 -1.83; In -1.30 -1.47 2.14; O 1.72 2.15 -1.24; In 1.10 -2.91 -0.38; Nb -1.36 2.13 2.03; O -2.03 -0.78 -2.54; In 0.00 3.31 -0.82; O -0.70 -3.23 0.86; O -2.19 0.43 2.66", "imaginary_wavenumber_cm⁻¹": 928}, "end": {"hydrogen_is": "a hydroxyl", "hydrogen": [{"nearest_O_Å": 0.97, "next_O_Å": 2.0, "between_those_O_Å": 2.57, "nearest_O's_metals": "In at 2.19 Å (5 O), Nb at 2.35 Å (6 O), In at 2.36 Å (6 O)", "Bader_charge_e": 0.56}]}, "end_over_the_start_eV": {"r²SCAN": 0.98, "HSE06": 0.86, "DD-PBE0": 0.88, "HISS": 1.0, "HSE06, relaxed": 0.84}, "barrier_eV": {"r²SCAN": 1.34, "HSE06": 1.3, "DD-PBE0": 1.31, "HISS": 1.56, "HSE06, relaxed": 1.27}, "barrier's_range_across_methods": {"eV": 0.29, "percent_of_their_mean": 21}, "zero-point_change_eV": -0.1, "other_saddles_that_slow_it": [{"over_r²SCAN's_highest_eV": {"r²SCAN": -0.03, "HSE06": 0.04, "DD-PBE0": 0.02, "HISS": 0.05}, "imaginary_wavenumber_cm⁻¹": 62, "zero-point_change_eV": -0.04, "prefactor_THz": {"100 °C": 260.0, "250 °C": 280.0, "400 °C": 290.0}}], "rates": {"100 °C": {"prefactor_THz": 640.0, "log10_of_the_rate_per_second": {"r²SCAN": -3.6, "HSE06": -3.6, "DD-PBE0": -3.6, "HISS": -7.3, "HSE06, relaxed": -3.2}, "range_in_decades": 4.1, "H's_rate_over_D's": 2.8}, "250 °C": {"prefactor_THz": 230.0, "log10_of_the_rate_per_second": {"r²SCAN": 1.3, "HSE06": 1.4, "DD-PBE0": 1.4, "HISS": -1.2, "HSE06, relaxed": 1.7}, "range_in_decades": 2.9, "H's_rate_over_D's": 2.3}, "400 °C": {"prefactor_THz": 140.0, "log10_of_the_rate_per_second": {"r²SCAN": 4.0, "HSE06": 4.1, "DD-PBE0": 4.1, "HISS": 2.2, "HSE06, relaxed": 4.4}, "range_in_decades": 2.2, "H's_rate_over_D's": 2.0}}, "notes": ["Its rates, and H's over D's (in r²SCAN), count the other saddle given too, while the barrier and the prefactor beside them are those of r²SCAN's highest alone. A height over it is from single points at both saddles, as the search left them, with spin tested only at a narrow gap. Relaxed HSE06 takes HSE06's."]}, {"hop": "the proton moves to another O", "saddles_on_the_way": 3, "H_moves_Å": [4.35], "film's_change": {"furthest_move": "O by 2.28 Å", "move_over_0.5_Å": "10 O, 1 Nb and 3 In", "bonds_broken": "5 In–O and 4 Nb–O", "bonds_made": "10 In–O and 1 Nb–O"}, "saddle": {"its_unstable_mode_moves_most": "H", "hydrogen": [{"nearest_O_Å": 1.165, "next_O_Å": 1.26, "between_those_O_Å": 2.38, "nearest_O's_metals": "Nb at 2.08 Å (6 O), In at 2.16 Å (5 O), In at 2.44 Å (6 O)", "Bader_charge_e": 0.57}], "atoms_within_3.5_Å_of_the_moving_H_xyz": "H 0.00 0.00 0.00; O -0.40 0.39 -1.02; O 0.04 -0.74 1.02; Nb -1.16 -1.52 -0.73; In 0.85 2.07 -0.52; Nb -0.72 0.71 2.27; O 0.77 1.85 1.56; O 0.74 -2.22 -1.13; O 2.54 0.79 -0.90; In 2.54 -1.25 -0.63; O -2.84 -0.57 -0.60; O -2.18 1.56 1.72; O -0.97 3.06 -0.78; In -2.59 1.22 -1.72; O -1.76 -2.83 0.45; O -1.55 -0.99 2.92", "imaginary_wavenumber_cm⁻¹": 787}, "end": {"hydrogen_is": "a hydroxyl", "hydrogen": [{"nearest_O_Å": 0.983, "next_O_Å": 1.85, "between_those_O_Å": 2.83, "nearest_O's_metals": "In at 2.18 Å (5 O), Nb at 2.23 Å (6 O), In at 2.37 Å (6 O)", "Bader_charge_e": 0.6}]}, "end_over_the_start_eV": {"r²SCAN": 0.11, "HSE06": 0.13, "DD-PBE0": 0.14, "HISS": 0.35, "HSE06, relaxed": 0.11}, "barrier_eV": {"r²SCAN": 1.44, "HSE06": 1.51, "DD-PBE0": 1.52, "HISS": 1.86, "HSE06, relaxed": 1.45}, "barrier's_range_across_methods": {"eV": 0.41, "percent_of_their_mean": 26}, "zero-point_change_eV": -0.13, "other_saddles_that_slow_it": [{"over_r²SCAN's_highest_eV": {"r²SCAN": -0.13, "HSE06": -0.17, "DD-PBE0": -0.19, "HISS": -0.25}, "imaginary_wavenumber_cm⁻¹": 62, "zero-point_change_eV": -0.04, "prefactor_THz": {"100 °C": 260.0, "250 °C": 280.0, "400 °C": 290.0}}], "rates": {"100 °C": {"prefactor_THz": 5800.0, "log10_of_the_rate_per_second": {"r²SCAN": -3.9, "HSE06": -4.7, "DD-PBE0": -4.8, "HISS": -9.3, "HSE06, relaxed": -3.9}, "range_in_decades": 5.4, "H's_rate_over_D's": 3.1}, "250 °C": {"prefactor_THz": 2000.0, "log10_of_the_rate_per_second": {"r²SCAN": 1.3, "HSE06": 0.7, "DD-PBE0": 0.6, "HISS": -2.6, "HSE06, relaxed": 1.2}, "range_in_decades": 3.8, "H's_rate_over_D's": 2.2}, "400 °C": {"prefactor_THz": 1200.0, "log10_of_the_rate_per_second": {"r²SCAN": 4.1, "HSE06": 3.7, "DD-PBE0": 3.6, "HISS": 1.2, "HSE06, relaxed": 4.1}, "range_in_decades": 3.0, "H's_rate_over_D's": 1.8}}, "notes": ["Its prefactor is unusually large, as the modes are much softer at the saddle. The harmonic rate may be too high.", "Its rates, and H's over D's (in r²SCAN), count the other saddle given too, while the barrier and the prefactor beside them are those of r²SCAN's highest alone. A height over it is from single points at both saddles, as the search left them, with spin tested only at a narrow gap. Relaxed HSE06 takes HSE06's."]}]}, {"charge": "−1", "start": {"hydrogen_is": "H on metal", "hydrogen": [{"nearest_O_Å": 2.51, "its_metals": "In at 1.79 Å (5 O), Nb at 2.13 Å (5 O)", "Bader_charge_e": -0.47}]}, "search": "40 relaxations at neighbouring places, 15 NEBs and 19 saddles", "ionising": "It can give electrons to the conduction band, as it becomes a hydroxyl. In r²SCAN the lowest such way found has its top 1.44 eV over the start. That is only an upper bound, and has no rate, since the band lies well over its true edge at this k-point.", "hops": "None with a converged saddle and its electrons trapped all the way was found within about 2.5 eV, which doesn't show that there is none."}], "note_on_the_runs": "A run of rough relaxations has up to four, with the time of all and the steps of the longest.", "run_times": ["rough r²SCAN relaxations of a search, in our DFT code, 16 runs (161 atoms): 317 to 1,321 s each on 4 vCPUs (AMD EPYC, Intel Xeon).", "rough r²SCAN bands, with their saddles and descents, in our DFT code, 48 runs (161 atoms): 252 to 9,712 s each on 4 vCPUs (AMD EPYC, Intel Xeon).", "r²SCAN saddle search and single point, in our DFT code, 6 runs (161 atoms): 262 to 993 s each on 8 vCPUs (AMD EPYC, AMD EPYC 9755, Intel Xeon).", "a rough r²SCAN saddle and its descents, in our DFT code (161 atoms): 329 s on 4 vCPUs (AMD EPYC).", "single points in HSE06, DD-PBE0, HISS, with the search for lower states, in our DFT code, 8 runs (161 atoms): 42 to 84 s each on one H100.", "HSE06 saddle search and single point, in our DFT code, 4 runs (161 atoms): 36 to 49 s each on one H100.", "r²SCAN relaxation and single point, in our DFT code, 4 runs (161 atoms): 190 to 734 s each on 8 vCPUs (AMD EPYC, AMD EPYC 9755, Intel Xeon).", "HSE06 relaxation and single point, in our DFT code, 4 runs (161 atoms): 23 to 25 s each on one H100.", "the whole cell's rough r²SCAN force constants, by finite differences, in our DFT code, 6 runs (161 atoms): 167 to 219 s each on one H100.", "single points in r²SCAN, HSE06, DD-PBE0, HISS, with the search for lower states, in our DFT code, 4 runs (161 atoms): 51 to 63 s each on one H100."]}